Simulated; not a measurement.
{"formula": "YZr3Ir2", "space_group": "Pmc2_1", "property": "orbital make-up of the electronic states", "method": {"name": "r²SCAN, with Löwdin's projections of the states", "program": "our DFT code", "known_error": "In our tests on 61 crystals, our DFT code and VASP agreed within 0.05 eV on a centre and 1 point on a share nine times in ten, but another choice of orbitals often changes a share by 10 to 60% of itself, and typically moves a centre by 0.1 eV, or by 0.3 for an early metal's d and 0.7 for a metal's p."}, "notes": ["Our DFT code projects the states on free atoms' orbitals, made orthogonal by Löwdin's method, and our own script averages over energy, so counts and shares are approximate.", "A shell's centre is the mean energy of the middle 80% of its filled states, over all its element's atoms, and its marks are the means around their 10% and 90% points. Its count includes its share of the bonds, so a formally empty shell has one too.", "Energies are from the Fermi level, and states are counted down to −12 eV, or −17 for Y 4d and Zr 4d. A shell may have gaps between its marks, so its centre is a mean and needn't be a level. Weight in a distant band can pull a mark far out, and the centre too.", "Densities of states are of both spins, and are converged to about 5%, except beside narrow peaks and in dips. Those at the Fermi level are averaged over about 0.1 eV, so beside a steep edge they take in its tail.", "The rest of the states lies in shells that aren't named, such as most elements' outer s, or in no orbital, as between the atoms. Most metals' empty p shells aren't projected on, so their neighbours' counts and shares take in part of that weight.", "The d shell of Y is wide enough to take in part of the neighbours' states, so its weight in the filled states and at the Fermi level can be too high.", "These states are calculated without spin–orbit coupling, which would split Ir 5d."], "structure": {"cell": {"a": 4.561, "b": 8.225, "c": 6.841}, "sites": [["Y", "2a", 0, 0.0722, 0], ["Zr", "2a", 0, 0.3373, 0.363], ["Zr", "2b", 0.5, 0.1741, 0.6559], ["Zr", "2b", 0.5, 0.4238, 0.019], ["Ir", "2a", 0, 0.3421, 0.753], ["Ir", "2b", 0.5, 0.172, 0.2661]], "relaxed_in": "r²SCAN", "starting_structure": "a calculated one from the Alexandria database"}, "values": {"filled_shells": {"Y 4d": {"electrons_per_atom": 2.1, "centre_eV": -2.13, "lower_mark_eV": -4.2, "upper_mark_eV": -0.3}, "Zr 4d": {"electrons_per_atom": 3.0, "centre_eV": -2.24, "lower_mark_eV": -4.2, "upper_mark_eV": -0.3}, "Ir 5d": {"electrons_per_atom": 7.9, "centre_eV": -3.14, "lower_mark_eV": -3.9, "upper_mark_eV": -2.2}}, "states_at_the_fermi_level_per_eV_per_atom": 0.85, "mean_states_per_eV_per_atom_in_ranges_from_the_fermi_level": {"−1.5 to 0 eV": 0.73, "−0.3 to 0 eV": 0.86, "0 to 0.3 eV": 0.77, "0 to 1.5 eV": 0.89}, "shares_at_the_fermi_level_percent": {"Zr 4d": 55, "Y 4d": 14, "Ir 5d": 9, "the rest": 22}, "states_at_the_fermi_level_per_eV_per_atom_of_its_element": {"Y 4d": 0.73, "Zr 4d": 0.93, "Ir 5d": 0.24}}, "ground_state": {"method": "r²SCAN", "program": "our DFT code", "energy_above_hull_meV_per_atom": 19, "magnetic_order": "none"}, "notes_on_the_results": {"notes": ["Within 1.5 eV of the Fermi level the density of states, per eV and atom and averaged over about 0.1 eV, is highest (1.32) at the upper end of that range. Within 1.5 eV of the Fermi level it is lowest (0.48) at −1.35 eV."]}, "run_times": {"this_property": ["Our DFT code, r²SCAN single point with density of states (12 atoms, 200 k-points, 1,200-point k-mesh for the density of states): 74 s on 16 vCPUs (AMD EPYC)."]}}